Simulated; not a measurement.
{"material": "bilayer V₂Te₂O₇F₂", "family": "bilayers of layered halides, oxides and other crystals", "design": {"layer": "V2Te2O7F2"}, "joint": "bilayer V₂Te₂O₇F₂", "method": "Two layers in vacuum, at 0 K, with their atoms and lattice relaxed in r²SCAN+rVV10 (PAW, 500 eV, and 700 eV for the lattice). They are also pressed up to 1.2 Å closer and relaxed again, and the lower minimum is kept. Stiffnesses are those between the layers' centres of mass, with each plane of atoms free to move as a whole, and that for shear is the mean of two directions. The parted layers keep the joint's lattice. Where a crystal has two unlike gaps that alternate, only one is calculated. Band gaps are found on a k-mesh, where any spin–orbit shift is r²SCAN's, and any shift to HSE06 is interpolated from a mesh that may be coarser. Energies and forces have no spin–orbit coupling or dipole correction. No other stacking, magnetic order or charge-density wave is sought.", "check_against_measurements": {"summary": "The gap was compared with those of 43 bulk crystals (Crystallography Open Database), 36 of them with halogens outermost. On the 40 that gave a value it was 0.02 Å too wide on average, and 0.11 Å off in a change between two of them, against 1.0 Å for predicting none. Only three had gaps under 2 Å, which came out about 0.16 Å too narrow, and without them the error is 0.09 Å against 0.46. All but one had at most 8 atoms in a layer's cell, as only half of the list does. The comparison leaves out hydroxides, which are unchecked, and five layers with pnictogens outermost that had been compared earlier, one of which was 1.1 Å wider than its bulk crystal. The stiffnesses were compared with 13 crystals' each, nearly all from a bulk crystal's elastic constants or vibrations, which needn't be a bilayer's. A change in the shear stiffness was off by a factor of 2.3, against 2.7 for predicting none, and one in the normal stiffness by a factor of 2.6, which is no better than predicting none. Without that same pnictogen the factors are 1.5 and 1.9. The work of separation is unchecked.", "properties": {"gap between the layers": {"bar": "met", "least_change_taken_as_resolved": "0.35 Å"}}, "failed": {"normal stiffness": "an error in a change of 0.96 in the logarithm, against a bar of 0.25 and 0.88 for predicting no change"}}, "start": "The layers began as they lie in a measured crystal, of space group 2 (the Crystallography Open Database's entry 2016941; Acta Crystallographica C, 2008). Their gap began at 0.54 Å. Once relaxed, they were pressed 1.0 Å closer and relaxed again, which led to the same energy, within 0.002 J/m².", "spins": "The spins began parallel. In one layer as it began, they lower the cell's energy by 1.12 eV. The cell's moment is 4.00 μB.", "k_mesh": [11, 8], "values": {"normal_stiffness_GPa_per_nm": 156.8, "breathing_mode_per_cm": 60.5, "breathing_mode_share_of_rigid_motion": 0.87, "shear_stiffness_GPa_per_nm": 78.8, "shear_modes_per_cm": [35.1, 47.4], "gap_between_outermost_nuclei_angstrom": 0.312, "nearest_atoms": "F–F", "nearest_distance_angstrom": 2.63, "work_of_separation_J_per_m2": 0.789, "rigid_pull_angstrom_and_J_per_m2": [[-0.3605, 0.2064], [-0.1805, 0.0428], [-0.0005, 0.0], [0.1795, 0.0293], [0.3595, 0.0979], [0.5395, 0.185], [0.7195, 0.2775], [0.8995, 0.3679], [1.0795, 0.452]], "one_layer_as_it_lies_in_the_joint": {"method": "HSE06 without spin–orbit coupling", "band_gap_eV": 3.0}, "bilayer": {"method": "HSE06 without spin–orbit coupling", "band_gap_eV": 3.3}}, "structure_before_relaxing": {"lattice_angstrom": [[4.882, 0.0, 0.0], [-0.2073, 7.24, 0.0], [0.0, 0.0, 25.92]], "symbols": ["V", "F", "V", "O", "O", "O", "O", "F", "O", "O", "Te", "Te", "O", "V", "F", "V", "O", "O", "O", "O", "F", "O", "O", "Te", "Te", "O"], "positions_angstrom": [[3.634, 2.887, 9.801], [2.034, 3.9, 9.342], [1.041, 4.353, 11.27], [4.4, 4.702, 10.034], [4.187, 2.42, 8.381], [2.502, 1.225, 10.053], [0.275, 2.538, 11.037], [2.641, 3.34, 11.729], [2.173, 6.015, 11.018], [0.487, 4.82, 12.69], [3.38, 6.269, 9.611], [1.295, 0.971, 11.46], [0.0, 0.0, 10.535], [3.399, 1.286, 14.65], [1.8, 2.298, 14.191], [0.806, 2.751, 16.119], [4.165, 3.1, 14.883], [3.953, 0.818, 13.23], [2.06, 6.864, 14.902], [0.04, 0.937, 15.886], [2.406, 1.739, 16.578], [1.938, 4.413, 15.867], [0.253, 3.219, 17.539], [3.145, 4.668, 14.46], [0.853, 6.61, 16.309], [4.44, 5.639, 15.384]], "layer": [0, 0, 0, 0, 0, 0, 0, 0, 0, 0, 0, 0, 0, 1, 1, 1, 1, 1, 1, 1, 1, 1, 1, 1, 1, 1]}, "structure": {"lattice_angstrom": [[4.8671, 0.0516, 0.0], [-0.1304, 7.1256, 0.0], [0.0, 0.0, 25.92]], "symbols": ["V", "F", "V", "O", "O", "O", "O", "F", "O", "O", "Te", "Te", "O", "V", "F", "V", "O", "O", "O", "O", "F", "O", "O", "Te", "Te", "O"], "positions_angstrom": [[3.667, 2.919, 9.844], [2.064, 3.987, 9.492], [1.064, 4.317, 11.377], [4.429, 4.732, 10.14], [4.165, 2.435, 8.433], [2.626, 1.201, 10.271], [0.325, 2.54, 11.106], [2.662, 3.345, 11.843], [2.266, 5.984, 11.246], [0.491, 4.835, 12.804], [3.357, 6.316, 9.737], [1.266, 0.915, 11.6], [0.2, 0.061, 10.26], [3.422, 1.281, 14.543], [1.824, 2.253, 14.078], [0.819, 2.679, 16.076], [4.161, 3.058, 14.815], [3.995, 0.763, 13.116], [2.089, 6.74, 14.675], [0.057, 0.866, 15.78], [2.422, 1.611, 16.428], [1.86, 4.397, 15.649], [0.321, 3.163, 17.487], [3.22, 4.683, 14.32], [0.999, 6.408, 16.183], [4.286, 5.537, 15.66]], "layer": [0, 0, 0, 0, 0, 0, 0, 0, 0, 0, 0, 0, 0, 1, 1, 1, 1, 1, 1, 1, 1, 1, 1, 1, 1, 1]}, "run_times": ["r²SCAN+rVV10 single points, 2 runs (13 atoms): 20 to 39 s each on 16 vCPUs (Intel Xeon).", "r²SCAN+rVV10 relaxation of the lattice in the DFT code, 2 runs (26 atoms): 1,895 to 3,952 s each on 16 vCPUs (AMD EPYC, Intel Xeon).", "r²SCAN+rVV10 relaxation, 3 runs (13 to 26 atoms): 70 to 773 s each on 16 vCPUs (AMD EPYC).", "r²SCAN+rVV10 single points, 126 runs (26 atoms): 52 to 710 s each on 16 vCPUs (AMD EPYC, Intel Xeon).", "r²SCAN+rVV10 band edges, 4 runs (13 to 26 atoms): 60 to 137 s each on 16 vCPUs (AMD EPYC, Intel Xeon).", "HSE06 band edges, 2 runs (13 to 26 atoms): 446 to 1,127 s each on 16 vCPUs (AMD EPYC)."]}